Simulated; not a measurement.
{"formula": "ScCo2Si2", "space_group": "I4/mmm", "property": "Raman spectrum", "method": {"name": "harmonic modes at Γ, from force constants by perturbation theory in r²SCAN", "program": "The DFT code, with our own scripts for the modes and their symmetries", "known_error": "In our tests on 8 metals, half of 23 measured Raman lines were met within 2.1%, but three were 13 to 15% off."}, "notes": ["Only a few kinds of bond are examined in naming a mode's motion, so it may also stretch others.", "The lines' areas aren't calculated.", "The k-points can move a metal's low modes far: in our tests a denser mesh raised one by half in one metal, and made a large imaginary one real in another."], "caution": "Some of these results are doubtful; see the notes after them.", "values": {"lines_allowed_by_symmetry": 4, "strongest_line_cm-1": null, "strongest_line_percent_of_area": null, "strongest_line_efficiency_1e-9_per_cm_per_sr": null, "total_efficiency_1e-9_per_cm_per_sr": null, "lines": [{"frequency_cm-1": 238, "symmetry": "B1g", "kinetic_energy_and_motion": "Co 100%"}, {"frequency_cm-1": 248, "symmetry": "Eg", "kinetic_energy_and_motion": "Co 62%, Si 38%"}, {"frequency_cm-1": 423, "symmetry": "Eg", "kinetic_energy_and_motion": "Si 62%, Co 38%; stretches Co–Si"}, {"frequency_cm-1": 492, "symmetry": "A1g", "kinetic_energy_and_motion": "Si 100%"}], "optical_modes_by_where_symmetry_allows_them": {"Raman": "A1g + B1g + 2Eg", "infrared": "2A2u + 2Eu"}}, "structure": {"cell": {"a": 3.747, "c": 9.54}, "sites": [["Sc", "2a", 0, 0, 0], ["Co", "4d", 0, 0.5, 0.25], ["Si", "4e", 0, 0, 0.3752]], "relaxed_in": "r²SCAN", "starting_structure": "a calculated one from the Materials Project"}, "ground_state": {"method": "r²SCAN", "program": "dft", "energy_above_hull_meV_per_atom": 0, "magnetic_order": "none"}, "notes_on_the_results": {"notes": ["In r²SCAN the crystal has no gap, so any laser would be in resonance.", "A separate calculation of its harmonic spectrum, by frozen waves, found no imaginary mode at its own wavevectors."]}, "run_times": {"this_property": ["r²SCAN DFPT Γ-point phonons with their ground state (5 atoms, 1,600 k-points): 2.1 min on 16 vCPUs (AMD EPYC)."]}}